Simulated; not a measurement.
{"formula": "Cu2SiS3", "space_group": "Cc", "property": "surface energy and band edges", "of": {"face": "(1 1 0)", "terminations": ["S, with Cu at 0.59 Å beneath it as cut", "Cu, with S at 0.69 Å and Cu at 0.92 Å beneath it as cut"]}, "method": {"name": "r²SCAN on a slab", "program": "dft"}, "notes": ["The cut breaks 12.6 Cu–S (2.27 to 2.32 Å) bonds per nm², for the two new faces together.", "The slab's two sides differ, so its energy and stress are their means, and any pair of numbers is in the order of the terminations.", "The slab is bare and stoichiometric. A learned potential (PET-OMat) chose its cut.", "The remaining notes are on the crystal's structure and ground state.", "r²SCAN puts Cu's and Ag's filled d levels too high, so such a compound's gap is typically 0.6 to 1.1 eV too narrow, and can close."], "caution": "Some of these results are doubtful; see the notes after them.", "values": {"mean_surface_energy_J_per_m2": null, "ionisation_energy_eV": null, "electron_affinity_eV": null}, "structure": {"cell": {"a": 6.308, "b": 11.102, "c": 6.288, "beta": 108.31}, "sites": [["Cu", "4a", 0, 0.0875, 0], ["Cu", "4a", 0.0003, 0.2551, 0.4978], ["Si", "4a", 0.0216, 0.4152, 0.0203], ["S", "4a", 0.3716, 0.4158, 0.117], ["S", "4a", 0.3824, 0.2387, 0.6178], ["S", "4a", 0.3868, 0.0757, 0.1448]], "relaxed_in": "r²SCAN", "starting_structure": "a calculated one from the Materials Project", "slab": {"atoms": 36, "thickness_A": 15.8, "surface_cell": {"a": 6.29, "b": 6.38, "gamma": 98.9}}}, "ground_state": {"method": "r²SCAN", "program": "dft", "energy_above_hull_meV_per_atom": 6, "magnetic_order": "none"}, "notes_on_the_results": {"notes": ["As cut, the slab seems to have an electric field inside, from a polar cut or from charge that passes between its sides, and it wasn't relaxed. Another termination of this face needn't have one. Such a field tilts a slab's levels, and makes its energy depend on its thickness. So its figures are unreliable, and none is given as a value."], "on_the_method": {"known_error": "None applies, since it gives no value."}}, "run_times": {"this_property": ["The learned potential PET-OMat, first guess at the structure, which DFT may not use (12 atoms): 7 s on 4 vCPUs (AMD EPYC).", "The learned potential PET-OMat, screening and relaxations of candidate slabs, 5 runs (at most 128 atoms): from 77 s (1 face) to 4.3 min (15 faces) on 16 vCPUs, summing to 10 min.", "r²SCAN relaxation in a fixed cell, 2 runs (9 k-points, cell with vacuum): 49 s (24 atoms, 8 steps) and 89 s (36 atoms, 4 steps) on 16 vCPUs.", "r²SCAN single point, 8 runs: from 15 s (24 atoms, 4 k-points, cell with vacuum) to 72 s (24 atoms, 45 k-points) on 4 vCPUs, summing to 3.7 min.", "r²SCAN single point, 19 runs: from 17 s (24 atoms, 40 k-points) to 12 min (72 atoms, 45 k-points, cell with vacuum) on 16 vCPUs, summing to 60 min.", "r²SCAN single point with band energies (36 atoms, 16 k-points, bands at 20 k-points, cell with vacuum): 2.0 min on 16 vCPUs (AMD EPYC).", "r²SCAN single point with band energies, 2 runs (12 atoms, bands at 1 k-point): 14 s (36 k-points) and 16 s (45 k-points) on 4 vCPUs (Intel Xeon).", "HSE06 single point with band energies (12 atoms, 45 k-points, bands at 4 k-points): 66 s on 16 vCPUs (AMD EPYC).", "HSE06 single point (24 atoms, 4 k-points, cell with vacuum): 98 s on 16 vCPUs (AMD EPYC).", "Together these used 21 vCPU-hours.", "These runs were for 9 cuts of its faces together."]}}